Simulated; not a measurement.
{"formula": "MoGaB", "space_group": "Cmcm", "property": "Bader charges", "method": {"name": "r²SCAN, with Bader's analysis of the density", "program": "our DFT code", "known_error": "In our tests on over 100 crystals, our DFT code's and VASP's mean charges of an element differed by 0.01 e in the median, and by about 0.3 e at most, in perchlorates, where our DFT code's match a calculation with all the electrons."}, "notes": ["A Bader charge is not an oxidation state: in a salt it's usually smaller, and in an alloy it also counts how the atoms share the space.", "Our own script averages the atoms' charges, and gives any maximum of the density on a bond between two like atoms of a non-metal or metalloid to those atoms.", "Electrons between the atoms, as in an electride, count as an atom's unless the density has a maximum there."], "structure": {"cell": {"a": 3.231, "b": 13.757, "c": 3.132}, "sites": [["Mo", "4c", 0, 0.0896, 0.25], ["Ga", "4c", 0, 0.2987, 0.25], ["B", "4c", 0, 0.4672, 0.25]], "relaxed_in": "r²SCAN", "starting_structure": "a calculated one from the Alexandria database"}, "values": {"mean_charges_e": {"Mo": 0.59, "Ga": 0.06, "B": -0.65}, "mean_basin_volumes_Å3": {"Mo": 13.6, "Ga": 13.1, "B": 8.1}}, "ground_state": {"method": "r²SCAN", "program": "our DFT code", "energy_above_hull_meV_per_atom": 43, "magnetic_order": "none"}, "run_times": {"this_property": ["Our DFT code, r²SCAN single point with Bader charges (6 atoms, 1,200 k-points): 26 s on 4 vCPUs (AMD EPYC)."]}}